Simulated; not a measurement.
{"title": "Diffusion of Ni through hexagonal VN, by V vacancies", "series": ["Guests in hexagonal VN, on the V site", "Ni in conducting nitrides, on a metal's site"], "method": "Plane-wave PAW DFT in our DFT code, in a neutral periodic cell of the ideal crystal, of fixed size, at 0 K, with no zero-point energy or spin–orbit coupling. The learned potential PET-OMat-S 1.0 proposed starting structures, and gives none of the values. r²SCAN relaxed them with quicker settings: a 2×2×2 k-mesh, a smearing of 0.2 eV, coarser grids, larger cores for a host's late metals, and plane waves that fade out around 390 eV. r²SCAN's energies are single points at those structures, on a 6×6×6 mesh (interpolated from a coarser one) with that cutoff at 510 eV and a search for lower electronic and magnetic states, and are extrapolated from a smearing of 0.1 eV to none. PBEsol, RPBE and optB86b-vdW gave single points on the coarse mesh, with spin only where r²SCAN has moments and with those structures stretched to each one's own lattice, and take r²SCAN's correction for the mesh. ", "search": "The potential found 8 forms and tried 37 paths between them. r²SCAN then made 9 relaxations, screened the saddles that could matter by single points, and made 6 climbing-image elastic bands, from bent starts. No saddle's vibrations were calculated. The search allows one vacancy, within 4.8 Å of the guest, and at most one host atom on a wrong site, so it leaves out clusters of vacancies. This is diffusion through the perfect lattice, while in a real film grain boundaries are often much faster.", "definitions": "The migration barrier is the highest saddle of the lowest path found on which the guest can travel without end, over the defect's lowest form. The pair has to travel as a whole, so the vacancy must also get round the guest, or leave it and come back. A binding energy is positive where the two attract. The activation energies are the highest saddle over the lone guest on its site, with and without the cost of making the vacancy, and hold at low temperature while few guests are paired. But where a vacancy costs less than the binding energy, most guests on these sites are paired in equilibrium, so the one with equilibrium vacancies counts from the pair, and equals the migration barrier. Clusters aren't allowed for. A guest that prefers another sort of site has to pay that difference too. A removed host atom goes to a reservoir at either of two limits. Each is where the host meets that pure element (body-centred cubic V; N₂ gas) or, if that comes first, where the other element's vacancies cost nothing. Each method has its own limits, which are named as in r²SCAN. These are outer bounds, which ignore antisites, the host's other compounds and any that the guest would form. A relaxation volume is by how much the defect would swell the crystal at a fixed shape (which the bulk modulus also assumes), and directions are on the conventional cell's three axes.", "known_errors": "Against measurements, the main method's activation energies with equilibrium vacancies, taken at a pure element's chemical potential or midway between the two and not at these records' narrower limits, were 51% off on average (2.25 eV, and at worst 101% too high, for Mo in MoSi₂) for 10 cases in TiC, ZrC, NbC, NiAl, MoSi₂, TiSi₂, CoSi₂ and TiN, and 9 were too high. That misses our mark for the values. The other functionals erred alike. The cell's size and the search's limits explain a part. The rest, which wasn't tested, is probably that real samples are off stoichiometry, and diffuse by clusters of defects or along boundaries. So diffusion in a real film may be many decades faster. The barrier wasn't checked apart from the other terms. In tests, a final mesh 1.6 times as dense moved 9 barriers by 0.01 eV on average (0.4% of their size, and 0.03 eV at most), and 21 vacancies' formation energies by 0.03 eV on average (1.4% of their size, and 0.13 eV at most). Cells of twice the size moved 14 barriers by 0.09 eV on average (3.0% of their size, and 0.39 eV at most), and 12 vacancies' formation energies by 0.07 eV on average (2.3% of their size, and 0.29 eV at most). VASP in our DFT code's place moved 7 barriers by 0.01 eV on average (0.3% of their size, and 0.02 eV at most), and 4 vacancies' formation energies by 0.01 eV on average (0.3% of their size, and 0.02 eV at most). The search can miss a lower path or form. Of 53 routes that a test searched again, twice as hard and with other potentials, 4 ended with a saddle or a resting form over 0.1 eV lower, and 2 with one that much higher, by up to 23% of the barrier. Binding energies are less sure in proportion. The denser mesh moved 7 of them by 0.03 eV on average (9% of their size, and 0.06 eV at most), and the larger cells moved 10 by 0.04 eV (10%, and 0.14 eV at most).", "host": {"name": "hexagonal VN", "structure": "WC type", "space_group": "P-6m2 (187)", "r²SCAN lattice constants, Å": [2.728, 2.728, 2.633], "r²SCAN bulk modulus, GPa": 359, "supercell": "128 sites, at least 10.53 Å from their images", "formation energy, eV per atom": {"r²SCAN": -1.35, "PBEsol": -1.38, "RPBE": -0.97, "optB86b-vdW": -1.37}, "r²SCAN mean Bader charges, e": {"V": 1.49, "N": -1.49}, "r²SCAN chemical potentials, in eV from the pure elements'": {"V-rich": {"V": 0.0, "N": -2.71}, "N-rich": {"V": -2.71, "N": 0.0}}}, "values": {"migration barrier, eV": {"r²SCAN": 2.06, "PBEsol": 2.33, "RPBE": 2.11, "optB86b-vdW": 2.23}, "vacancy's formation energy, eV": {"against pure V": {"r²SCAN": 4.66, "PBEsol": 4.79, "RPBE": 4.03, "optB86b-vdW": 4.69}, "V-rich": {"r²SCAN": 4.66, "PBEsol": 4.79, "RPBE": 4.03, "optB86b-vdW": 4.69}, "N-rich": {"r²SCAN": 1.95, "PBEsol": 2.03, "RPBE": 2.08, "optB86b-vdW": 1.96}}, "activation energy with equilibrium vacancies, eV": {"V-rich": {"r²SCAN": 6.3, "PBEsol": 6.82, "RPBE": 5.79, "optB86b-vdW": 6.61}, "N-rich": {"r²SCAN": 3.59, "PBEsol": 4.06, "RPBE": 3.85, "optB86b-vdW": 3.88}}, "binding energy of the lowest pair, eV": {"r²SCAN": 0.42, "PBEsol": 0.3, "RPBE": 0.35, "optB86b-vdW": 0.31}, "activation energy at a fixed concentration of vacancies, eV": {"r²SCAN": 1.64, "PBEsol": 2.03, "RPBE": 1.76, "optB86b-vdW": 1.92}, "r²SCAN binding energy of a pair 4.72 Å apart, partly with the quicker settings, eV": -0.09, "the path's highest hop that moves the guest": {"in which": "the guest moves 2.74 Å", "its top over the lowest pair, eV": {"r²SCAN": 1.71, "PBEsol": 1.94, "RPBE": 1.72, "optB86b-vdW": 1.85}}, "directions": "That barrier is for travel within the (0 0 1) plane or any equivalent. A vacancy that goes further than 4.8 Å from the guest wasn't tried, and might open more directions at that barrier.", "migration barrier in all three dimensions (an upper bound), eV": {"r²SCAN": 2.72, "PBEsol": 2.97, "RPBE": 2.7, "optB86b-vdW": 2.87}, "agreement": "r²SCAN, PBEsol, RPBE and optB86b-vdW put the migration barrier from 2.06 to 2.33 eV, a spread of 13% of r²SCAN's value."}, "rates": {"about": "Each is log₁₀ of a rate in s⁻¹, as ν exp(−E/kT) with that functional's energy. ν is 9.6 THz, the frequency in a sine-shaped well of the limiting hop's r²SCAN height, length and mass. That leaves out the entropy and the number of equivalent hops, which can add two or more decades, and an error of 0.1 eV is 0.75 decades at 400 °C.", "one pair's passages over the highest saddle": {"100 °C": {"r²SCAN": -14.9, "PBEsol": -18.5, "RPBE": -15.5, "optB86b-vdW": -17.2}, "400 °C": {"r²SCAN": -2.5, "PBEsol": -4.4, "RPBE": -2.8, "optB86b-vdW": -3.7}, "800 °C": {"r²SCAN": 3.3, "PBEsol": 2.0, "RPBE": 3.1, "optB86b-vdW": 2.5}}}, "the lowest form, in r²SCAN": {"form": "The guest is on a site of V, 0.5 Å from its centre. Empty site: V (2.1 Å from the guest).", "guest's nearest atoms' distances, Å": {"N": [1.89, 1.89, 1.89]}, "guest's Bader charge, e": 0.7, "guest's Bader volume, Å³": 9.9, "guest's moment, μB": 0.0, "relaxation volume, Å³": -0.6, "atoms around the guest (x y z from it, Å)": "N 1.49 -0.86 0.78; N 0.00 1.72 0.78; N -1.49 -0.86 0.78; N 1.44 -0.83 -1.88; N -1.44 -0.83 -1.88; N 0.00 1.67 -1.88; V 1.38 -2.34 -0.50; V 2.72 -0.02 -0.50; V -1.38 -2.34 -0.50; V -2.72 -0.02 -0.50; V 1.34 2.37 -0.50; V -1.34 2.37 -0.50; V 0.00 0.00 -3.06; N 0.00 -3.14 0.82; N -2.72 1.57 0.82; N 2.72 1.57 0.82; V -2.71 -0.02 2.14; V -1.34 2.36 2.14; V 1.38 -2.34 2.14; V -1.38 -2.34 2.14; V 2.72 -0.02 2.14; V 1.34 2.36 2.14"}, "the highest saddle, in r²SCAN": {"on a hop in which": "an atom of V moves 1.42 Å", "that atom's nearest atoms' distances, Å": {"N": [1.92, 1.92, 2.06, 2.06], "Ni": [2.35]}, "guest's nearest atoms' distances, Å": {"N": [1.95, 1.95, 2.06, 2.06, 2.42, 2.42], "V": [2.35, 2.42, 2.5]}, "guest's Bader charge, e": 0.59, "guest's Bader volume, Å³": 8.6, "guest's moment, μB": 0.6, "relaxation volume, Å³": 0.6, "atoms around the guest (x y z from it, Å)": "N 1.31 -0.50 -1.35; N 1.31 -0.50 1.35; N -1.48 -0.46 -1.35; N -1.48 -0.46 1.35; V -1.64 1.68 0.00; N -0.15 1.97 -1.39; N -0.15 1.97 1.40; V 1.27 -2.06 0.00; V -1.52 -1.98 0.00; V 2.60 0.32 0.00; V -0.13 0.35 -2.60; V -0.13 0.35 2.60; V 1.16 2.67 0.00; N -0.14 -2.81 -1.31; N -0.14 -2.81 1.31; N 2.57 1.91 -1.30; N 2.57 1.91 1.31"}, "path": {"about": "Energies here are r²SCAN's with the quicker settings, over form A, which is the lowest with the final ones. These hops can be repeated without end, and each round advances the guest by 2.36 Å along [1 -1 0] on average.", "forms": {"A": {"energy, eV": 0.0, "form": "The guest is on a site of V, 0.5 Å from its centre. Empty site: V (2.1 Å from the guest)."}, "B": {"energy, eV": 0.09, "form": "The guest is on a site of V, 0.2 Å from its centre. Empty site: V (2.7 Å from the guest)."}, "C": {"energy, eV": 1.96, "form": "The guest is on a site of V, 0.38 Å from its centre. Empty or shared sites: V (3.1 Å from the guest), V (3.1 Å from the guest). An atom of V (2.3 Å from the guest) lies off the sites, 1.91 Å from an atom of N."}}, "hops": [{"from": "B", "to": "C", "in which": "an atom of V moves 1.42 Å", "top, eV": 2.04}, {"from": "C", "to": "B", "in which": "an atom of V moves 1.42 Å", "top, eV": 2.04}, {"from": "B", "to": "B", "in which": "an atom of V moves 2.6 Å", "top, eV": 2.02}, {"from": "B", "to": "B", "in which": "the guest moves 2.74 Å", "top, eV": 1.68}]}, "run_times": ["r²SCAN relaxation of the perfect supercell, in our DFT code (128 atoms): 50 s on 16 vCPUs (AMD EPYC).", "r²SCAN single points at the full cutoff, on the fine mesh with a search for lower electronic states, and on the coarse mesh, in our DFT code, 10 runs (127 to 128 atoms): 379 to 11,573 s each on 32 vCPUs (AMD EPYC, AMD EPYC 9755, Intel Xeon).", "single points in PBEsol, RPBE, optB86b-vdW, in our DFT code, 4 runs (127 to 128 atoms): 97 to 18,067 s each on 8 vCPUs (AMD EPYC, AMD EPYC 9755, Intel Xeon).", "relaxations of a reference crystal or molecule in each functional, in our DFT code, 8 runs (1 to 2 atoms): 7 to 26 s each on 8 vCPUs (AMD EPYC).", "a search for forms and paths with the learned potential PET-OMat-S 1.0, which only proposes structures (127 atoms): 329 s on 8 vCPUs (AMD EPYC).", "a stretch of the search for the lowest path, which is many r²SCAN relaxations and elastic bands, in our DFT code, 6 runs (127 atoms): 167 to 4,525 s each on 16 vCPUs (AMD EPYC, Intel Xeon).", "single points in HSE06, in our DFT code (127 atoms): 269 s on one H100.", "a search for single sites' forms with the learned potential PET-OMat-S 1.0, which only proposes structures, 2 runs (127 to 128 atoms): 102 to 734 s each on 4 vCPUs (AMD EPYC).", "r²SCAN relaxations of one site, in our DFT code, 2 runs (127 to 128 atoms): 66 to 227 s each on 8 vCPUs (AMD EPYC)."]}